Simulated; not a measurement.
{"formula": "Au3Sn2Ge", "space_group": "Cmc2_1", "property": "Mössbauer parameters", "of": {"nucleus": "119Sn"}, "method": {"name": "r²SCAN", "program": "dft", "known_error": "In our tests its isomer shifts missed 27 measured ones by 0.12 mm/s on average, and its splittings were typically a quarter off, and too large for tin(II)."}, "notes": ["The parameters are for atoms at rest. Velocities are for the γ ray of 23.87 keV. The splitting has the sign of eQVzz, for the excited level's tabulated quadrupole moment Q of −132 mb (Stone, IAEA, INDC(NDS)-0833, 2021).", "The isomer shift is against CaSnO₃ or SnO₂, from the density at the nucleus by a straight line that is fitted to the measured shifts of 27 sites. How well it ranks similar crystals hasn't been tested.", "Spin–orbit coupling is left out, which can move the gradients at and beside Au and Sn. In our tests it moved some heavy elements' by next to nothing, and Bi's in Bi₂Se₃ by over half.", "Where the asymmetry is near 1, the signs and Vzz's axis say little."], "caution": "The crystal's structure or ground state is in some doubt; see the notes after the results.", "structure": {"cell": {"a": 11.293, "b": 8.631, "c": 5.506}, "sites": [["Au", "4a", 0, 0.0697, 0], ["Au", "8b", 0.1422, 0.4335, 0.4887], ["Sn", "8b", 0.1764, 0.1381, 0.659], ["Ge", "4a", 0, 0.347, 0.1443]], "relaxed_in": "r²SCAN", "starting_structure": "a calculated one from the Alexandria database"}, "values": {"sites": {"Sn": {"isomer_shift_mm_per_s": 2.39, "quadrupole_splitting_mm_per_s": 0.64, "Vzz_1e21_V_per_m2": 6.68, "asymmetry": 0.98}}}, "ground_state": {"method": "r²SCAN", "program": "dft", "energy_above_hull_meV_per_atom": 76, "magnetic_order": "none"}, "notes_on_the_results": {"notes": ["At Sn the asymmetry is so near 1 that the quadrupole splitting and Vzz have no sign.", "By Löwdin's projections, Sn's valence shell holds 1.70 s and 2.58 p electrons, of which the p orbital along the axis of Vzz holds 0.80 electrons, and the two across it 0.89 each on average. These counts move charge from anions to cations, so they compare only between sites with like neighbours, and to about 0.03 electron. In our tests an imbalance of under 0.2 electron followed the gradient poorly. In a few test crystals an s electron was worth about +3.6 mm/s of shift, and a p electron −0.4.", "The remaining notes are on the crystal's structure and ground state.", "Started from a learned potential's guess instead, DFT relaxes the crystal into another form, with space group Cmcm and 21.88 Å³ per atom, which is 28 meV per atom lower, and which the energy above the hull doesn't count."]}, "run_times": {"this_property": ["r²SCAN single point with electric field gradients, 2 runs (12 atoms): 14 s (336 k-points) and 24 s (720 k-points) on 16 vCPUs (AMD EPYC).", "r²SCAN single point (12 atoms, 336 k-points): 19 s on 16 vCPUs (AMD EPYC).", "Together these used 15 vCPU-minutes."]}}